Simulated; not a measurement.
{"step": "HI* → H* + I*", "covered_by": "I*, 9 in the cell, or 6.4 a nm²", "face": "Al₃Ti(110)", "about": "Part of a network of reactions for the thermal atomic layer deposition of Al3Ti on itself. The slab was cut from the crystal at rev-vdW-DF2's lattice (a = 3.833, c = 8.610 Å), and is 8.1 Å thick, with its lowest 57% of atoms held and Al outermost. In rev-vdW-DF2 it had the lowest surface energy of 23 endings of 9 low-index faces that aren't polar, each in its smallest cell, at chemical potentials midway between those of the film's equilibria with its two neighbouring solids. In rev-vdW-DF2's tests of this slab with Cl, CO and an adatom, a finer k-mesh than the energies' moved an energy of adsorption by up to 0.03 eV (1.9%), a wider cell (where the site was the same) by 0.007 eV (0.5%), and more held layers by 0.07 eV (4.5%), where the percentages are of those energies' mean size.", "method": "Plane-wave PAW DFT in our DFT code. rev-vdW-DF2 made the structures and vibrations, from starts that learned potentials proposed, and r²SCAN+rVV10, optB88-vdW and RPBE are single points on those structures. optB88-vdW is close kin to rev-vdW-DF2, so their agreement shows little. RPBE has no dispersion, so it binds large fragments too weakly, to the slab and to each other. A star marks what is adsorbed. Energies are electronic, with no zero-point energy unless they say so. PET-MAD ran with D3 dispersion. The slab is Al66Ti18, with its lowest 48 atoms held, in a cell of 1.40 nm² by 27.5 Å, with a dipole correction. Its k-mesh is 2×2 shifted for structures and 3×3 shifted for energies, which are extrapolated from a Gaussian smearing of 0.2 eV. Each energy had a search for lower electronic states. rev-vdW-DF2's also tested for a magnet, and the other methods have spin only where it found one. In a bond or a structure the slab's atoms are marked (s) and the layer's (l), and z is from the slab's highest atom under the layer alone. Atoms count as bonded within 1.22 times the sum of their covalent radii plus 0.1 Å, and hollows of different stacking aren't told apart. Wavenumbers are with the slab held still, so by the reduced mass the stretch of a bond to one of its atoms is too low, by up to about half where that atom is much the lighter. The layer is held still too, so the stretch of a heavy atom's bond to one of its light atoms can be several times too low. The layer's copies are spectators, and whatever the equation names is added to them. Every structure has that same count, which stay whole on the slab but are arranged anew, and its energy is taken against the layer alone, as its own search arranged it, which needn't be the lowest way. What is added can squeeze the spectators into the rest of a small cell, which can cost more than on a wide face at this coverage. Only a metal atom that is added, bare or in a complex, may bond to spectators, and not if one of its ligands is their like. Any other bond to one counts as another species, and so as another step. Whether such a layer would form, or last at a process's temperature, isn't tested here. Each reactant and product is at its lowest found, in a cell of its own with the whole layer.", "the_layer_alone_in_rev-vdW-DF2": {"copies_by_their_bonds": {"I to 1 Al": 3, "I to 1 Al and 1 Ti": 2, "I to 2 Al and 1 Ti": 2, "I to 2 Al": 2}}, "search": "The learned potential PET-MAD began 18 scans and 40 guesses with the bonds half made, tried tops in 80 further arrangements of the spectators, and refined the lowest. DFT tried 3 of its lowest paths, and a lower one may exist. Moves between sites, of the spectators too, are taken to be faster than the step.", "known_errors": ["Against 15 barriers of small molecules on Ru, Rh, Ir and NiAl, derived from measurements (three are those of functionals that match molecular beams, one of them RPBE), the mean absolute error was 0.41 eV (46% of the mean size) in rev-vdW-DF2, 0.50 (55%) in r²SCAN+rVV10, 0.35 (39%) in optB88-vdW and 0.16 (18%) in RPBE. On average rev-vdW-DF2 put the 7 from the gas 0.56 eV (77%) too low, the 5 splittings on the surface 0.29 eV (31%) too low and the 3 recombinations 0.28 eV (22%) too high. In rev-vdW-DF2, 29 differences between them of over 0.2 eV (0.87 on average) were 58% off, and 86% had the right sign. So rev-vdW-DF2 missed our pass mark (0.2 eV and 25%, with differences under 50% off and 85% right in sign). RPBE met it. Trends between faces are barely tested. No measured case had a halogen, a precursor or a large ligand, or was on Mo or a silicide.", "That check is of clean faces. Among spectators only two values were checked, water's binding among O on Ru and CO's barrier to burning among O on Rh (with 0.44 of a layer, against the measured 0.5), and the mean absolute error was 0.18 eV (20% of the mean size) in rev-vdW-DF2, 0.33 (37%) in r²SCAN+rVV10, 0.18 (21%) in optB88-vdW and 0.27 (30%) in RPBE. These are too few for a pass.", "A lower arrangement may exist. A fragment that is no step's reactant has seldom had such a start.", "Of 161 random states and tops on covered faces, a search twice as long from another seed found one lower by over 0.1 eV for 29 (18%), by 1.12 eV at most, and only a higher one for 25. It found one for 1 of the 2 that had none.", "In 14 random cases with no spin in the narrower cells, VASP's r²SCAN+rVV10 gave the saddles' heights over their two ends within 0.008 eV of this program's on average (1.0% of their mean size), and 0.04 eV at worst."], "outcome": "The top is a saddle that was converged on DFT's forces, with a negative curvature along its mode. DFT relaxations from its two sides gave the structures before and after it. Those could stop at 0.05 eV/Å, so either may be a shelf and no true minimum.", "top_above_the_reactants_eV": {"covered": {"rev-vdW-DF2": 0.64, "r²SCAN+rVV10": 0.72, "optB88-vdW": 0.75, "RPBE": 1.19, "range": "0.55 eV, 67% of their mean size (0.11 eV without RPBE)"}, "clean": {"rev-vdW-DF2": -0.02, "r²SCAN+rVV10": -0.01, "optB88-vdW": -0.01, "RPBE": 0.03}}, "top_above_the_free_molecule_eV": {"covered": {"rev-vdW-DF2": 0.36, "r²SCAN+rVV10": 0.42, "optB88-vdW": 0.41, "RPBE": 1.24, "range": "0.88 eV, 145% of their mean size (0.06 eV without RPBE)", "signs": "agree"}, "clean": {"rev-vdW-DF2": -0.32, "r²SCAN+rVV10": -0.29, "optB88-vdW": -0.35, "RPBE": 0.05}}, "rise_of_the_top_from_the_clean_face_eV": {"rev-vdW-DF2": 0.68, "r²SCAN+rVV10": 0.71, "optB88-vdW": 0.76, "RPBE": 1.19, "range": "0.51 eV, 61% of their mean size (0.08 eV without RPBE)", "signs": "agree"}, "rates": {"about": "By transition-state theory, at kT/h over the highest in free energy of the top and the two sides, with no tunnelling, diffusion or count of equivalent paths. Where two fragments meet, a constant is per site, and is to be multiplied by both coverages. The adsorbate's atoms vibrate harmonically on a rigid slab, with imaginary modes and those under 50 cm⁻¹ raised to that, which understates the entropy of what is loosely bound. They leave out the layer's own vibrations and the entropy of its arrangements. The products apart have no energy here, so no rise to them is counted.", "°C": [200, 300, 400], "forward": {"rev-vdW-DF2_zero_point_change_to_the_top_eV": -0.08, "rev-vdW-DF2_prefactor_over_the_top_at_300_°C_per_s": "1.0e+12", "log10_rate_constant_per_s": {"rev-vdW-DF2": [5.9, 7.0, 7.8], "r²SCAN+rVV10": [5.1, 6.4, 7.2], "optB88-vdW": [4.8, 6.1, 7.0], "RPBE": [0.2, 2.3, 3.7], "range": [5.7, 4.7, 4.1], "range_without_RPBE": [1.1, 0.9, 0.8]}}, "from_the_gas": {"about": "Of an ideal gas that is trapped at every collision, and then either leaves or takes this step, on 15 sites a nm². It assumes a free way to where the path begins, which may be a ready hole in the layer, so the real chance may be orders of magnitude lower.", "collisions_per_site_and_s_at_10_Pa": [7100.0, 6500.0, 6000.0], "log10_chance_per_collision_if_the_way_in_is_free": {"rev-vdW-DF2": [-6.2, -5.5, -4.9], "r²SCAN+rVV10": [-6.8, -6.0, -5.4], "optB88-vdW": [-6.7, -5.9, -5.3], "RPBE": [-15.5, -13.2, -11.5], "range": [9.3, 7.7, 6.6], "range_without_RPBE": [0.6, 0.5, 0.5]}}}, "in_rev-vdW-DF2": {"apart": {"HI*": "it lies clear of the slab", "H*": "H to 2 Al and 1 Ti"}, "along_the_path": {"before": {"eV_against_the_top_on_the_structures_mesh": -0.54, "parting_I1–H2_Å": 1.65, "bonded": "it lies clear of the slab"}, "top": {"eV_against_the_top_on_the_structures_mesh": 0.0, "parting_I1–H2_Å": 1.83, "bonded": "I to 1 Al"}, "after": {"eV_against_the_top_on_the_structures_mesh": -1.72, "parting_I1–H2_Å": 3.77, "bonded": "I to 1 Al; H to 2 Al and 1 Ti"}}, "at_the_top": {"bonds_to_the_slab_Å": {"I1–Al(s)": [3.23]}, "own_bonds_Å": {"I1–H2": 1.83}, "bader_charge_e": -0.35, "bader_charges_e": {"I1": -0.17, "H2": -0.18}, "work_function_eV": {"the_layer_alone": 5.03, "with_it": 5.04}, "wavenumbers_cm-1": "146i 52 69 281 420 623", "to_the_nearest_spectators_Å": ["I1–I(l) 3.83", "I1–I(l) 3.83", "I1–I(l) 3.89"], "structure_Å": "I1 0.00 0.00 2.48; H2 0.74 -0.68 0.95; Al(s) 0.79 1.69 -0.16; I(l) -3.20 2.08 2.14; I(l) 0.55 3.69 1.61; I(l) 2.89 -2.60 2.49"}}, "doubts": ["Some of these results are doubtful; see the notes after them."], "notes_on_the_results": {"doubts": ["In rev-vdW-DF2 2 of 5 starts of HI* on the clean face didn't stay as they were. The lowest of those became H* + I*, 1.47 eV below the given state, which may be short-lived."]}, "run_times": ["a search for a fragment's layers with the learned potential PET-MAD (102 atoms): 2,331 s on 16 vCPUs (AMD EPYC).", "anneals by molecular dynamics, and relaxations with a learned potential, and not DFT (93 atoms): 126 s on one shared H100.", "relaxations with a learned potential, and not DFT (93 atoms): 3 s on one shared H100.", "rev-vdW-DF2 relaxation of a slab in our DFT code, 5 runs (93 atoms): 80 to 104 s each on 16 vCPUs (AMD EPYC).", "rev-vdW-DF2 single point on a slab in our DFT code, with a search for lower electronic states, 4 runs (93 to 95 atoms): 29 to 282 s each on 16 vCPUs (AMD EPYC).", "a search for a fragment's poses with the learned potential PET-MAD (86 atoms): 128 s on 16 vCPUs (AMD EPYC).", "a search for a step's saddles with the learned potential PET-MAD, 2 runs (86 to 95 atoms): 787 to 2,143 s each on 16 vCPUs (AMD EPYC, Intel Xeon).", "a search for a fragment's poses among spectators with the learned potential PET-MAD (95 atoms): 556 s on 16 vCPUs (Intel Xeon).", "rev-vdW-DF2 search for a saddle and its ends in our DFT code, with the learned potential PET-MAD choosing the steps (95 atoms): 1,090 s on 16 vCPUs (AMD EPYC).", "r²SCAN+rVV10 single point on a slab in our DFT code, with a search for lower electronic states, 2 runs (93 to 95 atoms): 222 to 338 s each on 16 vCPUs (AMD EPYC, Intel Xeon).", "optB88-vdW single point on a slab in our DFT code, with a search for lower electronic states, 2 runs (93 to 95 atoms): 70 to 72 s each on 16 vCPUs (AMD EPYC, Intel Xeon).", "RPBE single point on a slab in our DFT code, with a search for lower electronic states, 2 runs (93 to 95 atoms): 44 to 46 s each on 16 vCPUs (AMD EPYC).", "rev-vdW-DF2 force constants of an adsorbate by finite differences in our DFT code (95 atoms): 273 s on 16 vCPUs (Intel Xeon)."]}